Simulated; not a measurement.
{"formula": "Pt8Ga2Si", "space_group": "C2/m", "property": "Bader charges", "method": {"name": "r²SCAN, with Bader's analysis of the density", "program": "our DFT code", "known_error": "In our tests on over 100 crystals, our DFT code's and VASP's mean charges of an element differed by 0.01 e in the median, and by about 0.3 e at most, in perchlorates, where our DFT code's match a calculation with all the electrons."}, "notes": ["Sites are numbered by element in the order of the structure's list, and are given only where an element's atoms differ by 0.05 e or more.", "A Bader charge is not an oxidation state: in a salt it's usually smaller, and in an alloy it also counts how the atoms share the space.", "Our own script averages the atoms' charges, and gives any maximum of the density on a bond between two like atoms of a non-metal or metalloid to those atoms.", "Electrons between the atoms, as in an electride, count as an atom's unless the density has a maximum there.", "The values leave out spin–orbit coupling."], "structure": {"cell": {"a": 16.27, "b": 3.951, "c": 5.482, "beta": 106.72}, "sites": [["Pt", "4i", 0.1071, 0, 0.4098], ["Pt", "4i", 0.143, 0, 0.9551], ["Pt", "4i", 0.2815, 0, 0.7021], ["Pt", "4i", 0.4818, 0, 0.2459], ["Ga", "4i", 0.321, 0, 0.2801], ["Si", "2a", 0, 0, 0]], "relaxed_in": "r²SCAN", "starting_structure": "a calculated one from the Alexandria database"}, "values": {"mean_charges_e": {"Pt": -0.46, "Ga": 0.94, "Si": 1.84}, "charges_of_unlike_sites_e": {"Pt1": -0.43, "Pt2": -0.57, "Pt3": -0.37, "Pt4": -0.48}, "mean_basin_volumes_Å3": {"Pt": 17.8, "Ga": 10.0, "Si": 6.7}}, "ground_state": {"method": "r²SCAN", "program": "our DFT code", "energy_above_hull_meV_per_atom": 62, "magnetic_order": "none"}, "run_times": {"this_property": ["Our DFT code, r²SCAN single point with Bader charges (11 atoms, 560 k-points): 45 s on 16 vCPUs (Intel Xeon)."]}}